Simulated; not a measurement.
{"step": "CH2CHC* → CHCHC* + H*", "face": "Ni₂Al₃(10-11)", "about": "Part of a network of reactions for the thermal atomic layer deposition of Ni2Al3 on itself. The slab was cut from the crystal at rev-vdW-DF2's lattice (a = 4.023, c = 4.895 Å), and is 8.5 Å thick, with its lowest 56% of atoms held and Al outermost. In rev-vdW-DF2 it had the lowest surface energy of 27 endings of 9 low-index faces that aren't polar, each in its smallest cell, at chemical potentials midway between those of the film's equilibria with its two neighbouring solids. In rev-vdW-DF2's tests of this slab with Cl, CO and an adatom, a finer k-mesh than the energies' moved an energy of adsorption by up to 0.01 eV (0.9%), a wider cell (where the site was the same) by 0.01 eV (0.9%), and more held layers by 0.04 eV (2.9%), where the percentages are of those energies' mean size.", "method": "Plane-wave PAW DFT in our DFT code. rev-vdW-DF2 made the structures and vibrations, from starts that learned potentials proposed, and r²SCAN+rVV10, optB88-vdW and RPBE are single points on those structures. optB88-vdW is close kin to rev-vdW-DF2, so their agreement shows little, and RPBE has no dispersion, so it binds large fragments too weakly. A star marks what is adsorbed. Each fragment is alone in its cell on a clean face, where a film that grows is crowded and rough. Energies are electronic, with no zero-point energy unless they say so. The slab is Al60Ni30, with its lowest 50 atoms held, in a cell of 1.21 nm² by 25 Å, with a dipole correction. Its k-mesh is 2×2 shifted for structures and 3×3 for energies, which are extrapolated from a Gaussian smearing of 0.2 eV. Each energy had a search for lower electronic states. rev-vdW-DF2's also tested for a magnet, and the other methods have spin only where it found one. Wavenumbers are with the slab held still, so by the reduced mass the stretch of a bond to one of its atoms is too low, by up to about half where that atom is much the lighter. Reactants and products are each at their lowest found, and apart, from runs that aren't among those timed here. Atoms count as bonded within 1.22 times the sum of their covalent radii plus 0.1 Å, and hollows of different stacking aren't told apart.", "search": "The learned potential PET-MAD began 18 scans and 40 guesses with the bonds half made, and refined the lowest, which it also tried at 24 other places. Another learned potential climbed from 32 copies of the lowest tops. DFT tried 2 of the lowest paths, and a lower one may exist. Moves between sites and conformers are taken to be faster than the step. One calculator jumped between all these structures, which is the likely cause of any warning on its trajectory's energy.", "known_errors": ["Against 15 barriers of small molecules on Ru, Rh, Ir and NiAl, derived from measurements (three are those of functionals that match molecular beams, one of them RPBE), the mean absolute error was 0.41 eV (46% of the mean size) in rev-vdW-DF2, 0.50 (55%) in r²SCAN+rVV10, 0.35 (39%) in optB88-vdW and 0.16 (18%) in RPBE. On average rev-vdW-DF2 put the 7 from the gas 0.56 eV (77%) too low, the 5 splittings on the surface 0.29 eV (31%) too low and the 3 recombinations 0.28 eV (22%) too high. In rev-vdW-DF2, 29 differences between them of over 0.2 eV (0.87 on average) were 58% off, and 86% had the right sign. So rev-vdW-DF2 missed our pass mark (0.2 eV and 25%, with differences under 50% off and 85% right in sign). RPBE met it. Trends between faces are barely tested. No measured case had a halogen, a precursor or a large ligand, or was on Mo or a silicide.", "A random 162 steps were searched again on PET-MAD alone, about three times as hard and from another seed. In rev-vdW-DF2 its top was over 0.1 eV lower (about 14% of a typical barrier) in 24, and that much higher in 11. Only 10 of the lower ones were converged saddles that lead to the products, and those were at most 0.5 eV lower.", "As a test of the program alone, VASP made r²SCAN+rVV10 single points on the same structures for 1099 steps of smaller fragments without spin. Its barriers differed from our DFT code's by a mean 0.004 eV (0.6% of their mean size), and by at most 0.03."], "outcome": "The top is a saddle that was converged on DFT's forces, with a negative curvature along its mode. DFT relaxations from its two sides gave the structures before and after it. Those could stop at 0.05 eV/Å, so either may be a shelf and no true minimum.", "top_above_the_reactants_eV": {"rev-vdW-DF2": 1.07, "r²SCAN+rVV10": 1.16, "optB88-vdW": 1.07, "RPBE": 1.12, "range": "0.09 eV, 8% of their mean size (0.09 eV without RPBE)"}, "reaction_energy_eV": {"rev-vdW-DF2": 0.02, "r²SCAN+rVV10": 0.02, "optB88-vdW": -0.06, "RPBE": 0.02, "range": "0.08 eV, of values near zero (0.08 eV without RPBE)", "signs": "too near zero to tell"}, "rates": {"about": "By transition-state theory, at kT/h over the highest in free energy of the top and the two sides, with no tunnelling, diffusion or count of equivalent paths. Where two fragments meet, a constant is per site, and is to be multiplied by both coverages. The adsorbate's atoms vibrate harmonically on a rigid slab, with imaginary modes and those under 50 cm⁻¹ raised to that, which understates the entropy of what is loosely bound.", "°C": [200, 300, 400], "forward": {"rev-vdW-DF2_zero_point_change_to_the_top_eV": -0.19, "rev-vdW-DF2_prefactor_over_the_top_at_300_°C_per_s": "7.8e+12", "log10_rate_constant_per_s": {"rev-vdW-DF2": [3.5, 5.2, 6.4], "r²SCAN+rVV10": [2.5, 4.4, 5.7], "optB88-vdW": [3.5, 5.2, 6.4], "RPBE": [3.0, 4.8, 6.1], "range": [1.0, 0.8, 0.7], "range_without_RPBE": [1.0, 0.8, 0.7]}}, "backward": {"rev-vdW-DF2_zero_point_change_to_the_top_eV": -0.07, "rev-vdW-DF2_prefactor_over_the_top_at_300_°C_per_s": "7.3e+12", "log10_rate_constant_per_s": {"rev-vdW-DF2": [2.4, 4.3, 5.6], "r²SCAN+rVV10": [1.4, 3.5, 4.9], "optB88-vdW": [1.5, 3.5, 4.9], "RPBE": [1.9, 3.8, 5.2], "range": [1.0, 0.8, 0.7], "range_without_RPBE": [1.0, 0.8, 0.7]}}}, "in_rev-vdW-DF2": {"apart": {"CH2CHC*": "C to 3 Al; C to 1 Al", "CHCHC*": "C to 4 Al; C to 1 Al (×2)", "H*": "H to 1 Al"}, "along_the_path": {"before": {"eV_against_the_top_on_the_structures_mesh": -1.09, "parting_C4–H5_Å": 1.1, "bonded": "C to 3 Al; C to 1 Al"}, "top": {"eV_against_the_top_on_the_structures_mesh": 0.0, "parting_C4–H5_Å": 1.59, "bonded": "C to 4 Al; C to 1 Al (×2); H to 1 Al"}, "after": {"eV_against_the_top_on_the_structures_mesh": -0.82, "parting_C4–H5_Å": 3.15, "bonded": "C to 4 Al; C to 1 Al (×2); H to 1 Al"}}, "at_the_top": {"bonds_to_the_slab_Å": {"C1–Al(s)": [2.0, 2.08, 2.11, 2.28], "C2–Al(s)": [2.5], "C4–Al(s)": [2.0], "H5–Al(s)": [1.89]}, "own_bonds_Å": {"C1–C2": 1.48, "C2–H3": 1.1, "C2–C4": 1.39, "C4–H6": 1.09}, "bader_charge_e": -3.13, "bader_charges_e": {"C1": -2.1, "C2": -0.06, "H3": 0.02, "C4": -0.64, "H5": -0.37, "H6": 0.03}, "work_function_eV": {"clean": 3.87, "with_it": 3.97}, "largest_move_of_a_slab_atom_Å": 0.39, "wavenumbers_cm-1": "1201i 121 239 308 319 416 449 607 660 772 838 946 1051 1093 1239 1344 2951 3069", "structure_Å": "C1 0.00 0.00 0.93; C2 0.26 0.68 2.22; H3 -0.06 0.22 3.16; C4 0.99 1.87 2.16; H5 0.39 3.23 1.60; H6 1.37 2.34 3.07; Al(s) -1.49 1.02 -0.10; Al(s) 1.65 -0.88 -0.04; Al(s) 1.19 1.79 0.18; Al(s) -0.92 -1.58 0.11; Al(s) 0.38 4.54 0.24"}}, "run_times": ["a search for a fragment's poses with the learned potential PET-MAD (96 atoms): 785 s on 16 vCPUs (Intel Xeon).", "a search for a step's saddles with the learned potential PET-MAD (96 atoms): 948 s on 16 vCPUs (Intel Xeon).", "rev-vdW-DF2 search for a saddle and its ends in our DFT code, with the learned potential PET-MAD choosing the steps (96 atoms): 557 s on 16 vCPUs (AMD EPYC).", "rev-vdW-DF2 relaxation of a slab in our DFT code (90 atoms): 31 s on 16 vCPUs (AMD EPYC).", "rev-vdW-DF2 single point on a slab in our DFT code, with a search for lower electronic states, 3 runs (90 to 96 atoms): 43 to 650 s each on 16 vCPUs (Intel Xeon).", "r²SCAN+rVV10 single point on a slab in our DFT code, with a search for lower electronic states, 2 runs (90 to 96 atoms): 135 to 215 s each on 16 vCPUs (AMD EPYC, Intel Xeon).", "optB88-vdW single point on a slab in our DFT code, with a search for lower electronic states, 2 runs (90 to 96 atoms): 32 to 67 s each on 16 vCPUs (AMD EPYC).", "RPBE single point on a slab in our DFT code, with a search for lower electronic states, 2 runs (90 to 96 atoms): 40 to 42 s each on 16 vCPUs (AMD EPYC).", "searches for saddles and their ends with a learned potential, and not DFT (96 atoms): 25 s on one shared H100.", "rev-vdW-DF2 force constants of an adsorbate by finite differences in our DFT code (96 atoms): 528 s on 16 vCPUs (AMD EPYC)."]}